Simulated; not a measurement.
{"formula": "UCl2F2", "space_group": "C2/m", "property": "electric field gradients and quadrupole couplings", "method": {"name": "r²SCAN+rVV10", "program": "dft", "known_error": "In our tests on 74 crystals, none a known magnet or with a U, 83 quadrupole couplings lay typically 10% from the measured ones, but small ones can be far off, and in four salts with nearly degenerate d orbitals Fe's Mössbauer splittings were mostly 1.6 to 3 times too large."}, "notes": ["The gradients are for atoms at rest. Vzz is the tensor's principal value of largest size. A coupling is the size of eQVzz/h, for the isotope's tabulated quadrupole moment Q (Stone, IAEA, INDC(NDS)-0833, 2021). A site's number counts its element's sites in the structure's order.", "Spin–orbit coupling is left out, which can move the gradients at and beside U. In our tests it moved some heavy elements' by next to nothing, and Bi's in Bi₂Se₃ by over half.", "The gradients are those of the magnetic state, whose order, uneven filling of the orbitals or slight distortion can give a site a gradient or an asymmetry that the structure's symmetry forbids. Where it makes a site's atoms differ, the largest is given. An NQR line leaves out the hyperfine field of that order, which would split it.", "The remaining notes are on the crystal's structure and ground state.", "A partly filled 5f shell has several states in r²SCAN, and a calculation can end in one that is up to 0.1 eV per atom above the lowest, with another gap and another ranking of the magnetic orders. In our tests against measurement, r²SCAN bound uranium's fluorides and chlorides too strongly, by 0.06 to 0.24 eV per atom, and most at its highest valences.", "The ground state's moments on uranium are the spins alone, without the orbital moments that spin–orbit coupling brings. The real moments on uranium, and their order, may be quite different, or they may vanish.", "r²SCAN puts the filled 5f levels of uranium too high and the empty ones too low, so the real gap may be much wider than r²SCAN's, as it was by 1.5 to 2 eV in our tests of three dioxides.", "With spin–orbit coupling a gap in r²SCAN+rVV10 is usually too narrow, so it needn't be nearer the real one than the gap without.", "r²SCAN+rVV10 can choose the wrong magnetic order, or give one to a crystal that really has none."], "caution": "Some of these results are doubtful; see the notes after them.", "structure": {"cell": {"a": 9.52, "b": 8.418, "c": 5.537, "beta": 99.14}, "sites": [["U", "4i", 0.1949, 0, 0.4403], ["Cl", "8j", 0.1204, 0.299, 0.2738], ["F", "4i", 0.0593, 0, 0.7245], ["F", "4i", 0.3135, 0, 0.1712]], "relaxed_in": "r²SCAN+rVV10", "starting_structure": "a calculated one, made by putting other elements into a structure from the Materials Project or the Crystallography Open Database and relaxing it with the learned potential PET-OMat"}, "values": {"sites": {"U": {"Vzz_1e21_V_per_m2": null}, "Cl": {"Vzz_1e21_V_per_m2": -4.99, "asymmetry": 0.93, "isotope": "35Cl", "quadrupole_coupling_size_MHz": 9.86, "highest_NQR_line_MHz": 5.59}, "F1": {"Vzz_1e21_V_per_m2": 3.98, "asymmetry": 0.65}, "F2": {"Vzz_1e21_V_per_m2": 1.89, "asymmetry": 0.21}}}, "ground_state": {"method": "r²SCAN+rVV10", "program": "dft", "energy_above_hull_meV_per_atom": 66, "magnetic_order": "ferromagnetic", "kind_of_order_is_decided_in_this_method": false}, "notes_on_the_results": {"notes": ["In 10²¹ V/m², Vzz comes out as −32.6 (asymmetry 0.07) at U. That isn't given as a value, since the f shell may be partly filled, and this calculation can't be relied on for which of its orbitals are filled.", "By Löwdin's projections, Cl's p orbital along the axis of Vzz holds 1.85 electrons, and the two across it 1.74 each on average. These counts move charge from anions to cations, so they compare only between sites with like neighbours, and to about 0.03 electron. In our tests an imbalance of under 0.2 electron followed the gradient poorly.", "Where the asymmetry is near 1, Vzz's sign and axis say little.", "The remaining notes are on the crystal's structure and ground state.", "The magnetic order is undecided, since the lowest states are too close to rank with confidence.", "The gap depends on the order: in r²SCAN+rVV10 and on the same k-points, another state, with opposed spins and no net moment, has a gap that is 0.06 eV wider.", "A distortion to a lower symmetry strains the crystal by up to 0.3% and shifts atoms by up to 0.04 Å, which is averaged out in the structure that is given."]}, "run_times": {"this_property": ["r²SCAN+rVV10 single point with electric field gradients (20 atoms, 96 k-points, spin-polarised): 4.5 min on 16 vCPUs (Intel Xeon).", "r²SCAN+rVV10 single point (20 atoms, 96 k-points, spin-polarised): 5.7 min on 16 vCPUs (Intel Xeon).", "Together these used 2.7 vCPU-hours."]}}